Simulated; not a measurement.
{"formula": "SnS2", "space_group": "P-3m1", "property": "relaxed structure and ground state", "method": {"name": "AM05", "program": "VASP 6.6.1", "in_general": "The crystal is relaxed with density functional theory in VASP, a plane-wave PAW code, using AM05, a GGA functional, with spin. DFT starts from a learned potential's guess (PET-MAD or PET-OMat) where that lies near the starting structure, and from the starting structure too where the guess goes far. A few collinear magnetic orders are tried wherever a moment survives, and the relaxation keeps the starting symmetry unless such an order lowers it. All this is at 0 K, for perfectly ordered crystals, without zero-point energy, spin–orbit coupling, a Hubbard U or long-range dispersion forces. VASP gives the energies, forces and stresses, and our own optimiser moves the atoms and the cell, with the stress corrected for the finite cutoff."}, "caution": "Some of these results are doubtful; see the notes after them.", "values": {"volume_Å3_per_atom": 39.04, "density_g_per_cm3": 2.59, "band_gap_eV": 1.58, "least_direct_gap_eV": 1.84, "magnetic_order": "none"}, "structure": {"cell": {"a": 3.653, "c": 10.131}, "sites": [["Sn", "1a", 0, 0, 0], ["S", "2d", "1/3", "2/3", 0.1449]], "relaxed_in": "AM05", "starting_structure": "a measured one from the Crystallography Open Database", "before_relaxation": {"space_group": "P-3m1", "cell": {"a": 3.646, "c": 5.893}, "sites": [["Sn", "1a", 0, 0, 0], ["S", "2d", "1/3", "2/3", 0.2473]]}}, "measured": ["The calculation began from the structure of COD 7038079 (Dalton transactions, 2016, doi:10.1039/c5dt04532k)."], "notes_on_the_results": {"notes": ["Relaxed SnS₂: space group P-3m1, 3 atoms in the primitive cell, 39.04 Å³ per atom, 2.59 g/cm³", "Neighbours: Sn has 6 S at 2.57 Å [SnS₆ octahedron]. S has 3 Sn at 2.57 Å. The shortest Sn–Sn distance is 3.65 Å.", "The strongest bonds, judged by their lengths, form layers, and the shortest contact between those is S–S at 7.50 Å.", "DFT ends in this structure from a learned potential's guess, which lay near the starting structure.", "Elemental S couldn't be calculated in AM05, so there is no formation energy.", "Magnetism: no moments survive from a start with parallel spins.", "Band gap (AM05): 1.58 eV, indirect, from a point near k = (0.14, 0, 0.04) to L. The least direct gap is 1.84 eV, at L. Here k is in the reciprocal axes of the conventional cell."], "on_the_method": {"caveats": ["Its layers, chains or molecules are all but unbound in this functional, so its volume probably depends on where the relaxation stopped."]}}, "run_times": {"this_calculation": ["The learned potential PET-MAD, first guess at the structure, which DFT may not use (3 atoms): 9 s on 4 vCPUs (Intel Xeon).", "VASP, AM05 single point (3 atoms, 75 k-points, spin-polarised, light settings): 12 s on 16 vCPUs (AMD EPYC).", "The learned potential PET-OMat, finite-difference Hessian to precondition DFT's relaxation, 5 runs (3 atoms): 7 to 14 s each on 4 vCPUs, summing to 45 s.", "VASP, AM05 relaxation, 5 runs (3 atoms): from 74 s (75 k-points, 5 steps) to 26 min (192 k-points, 9 steps) on 16 vCPUs (AMD EPYC), summing to 46 min.", "VASP, AM05 single point with band energies (3 atoms, 144 k-points, bands at 206 k-points): 2.0 min on 16 vCPUs (Intel Xeon).", "Together these used 13 vCPU-hours."]}}